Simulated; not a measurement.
{"formula": "La3Ag4Sn2Ge2", "space_group": "Immm", "property": "Bader charges", "method": {"name": "r²SCAN, with Bader's analysis of the density", "program": "our DFT code", "known_error": "In our tests on over 100 crystals, our DFT code's and VASP's mean charges of an element differed by 0.01 e in the median, and by about 0.3 e at most, in perchlorates, where our DFT code's match a calculation with all the electrons."}, "notes": ["A Bader charge is not an oxidation state: in a salt it's usually smaller, and in an alloy it also counts how the atoms share the space.", "Our own script averages the atoms' charges, and gives any maximum of the density on a bond between two like atoms of a non-metal or metalloid to those atoms.", "Electrons between the atoms, as in an electride, count as an atom's unless the density has a maximum there.", "The values leave out spin–orbit coupling."], "structure": {"cell": {"a": 4.661, "b": 7.229, "c": 15.484}, "sites": [["La", "2a", 0, 0, 0], ["La", "4j", 0.5, 0, 0.3732], ["Ag", "8l", 0, 0.307, 0.3401], ["Sn", "4i", 0, 0, 0.217], ["Ge", "4h", 0, 0.1775, 0.5]], "relaxed_in": "r²SCAN", "starting_structure": "a calculated one from the Open Quantum Materials Database"}, "values": {"mean_charges_e": {"La": 1.51, "Ag": -0.45, "Sn": -0.41, "Ge": -0.96}, "mean_basin_volumes_Å3": {"La": 23.4, "Ag": 21.7, "Sn": 26.0, "Ge": 25.8}}, "ground_state": {"method": "r²SCAN", "program": "our DFT code", "energy_above_hull_meV_per_atom": 0, "magnetic_order": "none"}, "run_times": {"this_property": ["Our DFT code, r²SCAN single point with Bader charges (11 atoms, 432 k-points): 17 s on 16 vCPUs (AMD EPYC)."]}}